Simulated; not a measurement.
{"material": "amorphous SiO₂/largely crystalline HfO₂ with an oxide layer of 50% Ga and 50% Sn, at 3.6×10¹⁴ cations/cm²", "family": "thinner and thicker dipole layers between amorphous silica and largely crystalline hafnia", "design": {"dopant": "Sn", "codopant": "Ga", "share": 50, "cations": 4}, "added_cations_1e14_per_cm2": {"Ga": 1.81, "Sn": 1.81}, "method": "Learned potentials made this structure. NEP89 quenched the two films, and PET-MAD relaxed them, and then, with every mass set to 25 u, melted the middle of the stack at 5000 K, held it at 3200 K for 4.5 ps, cooled it to 1400 K in 9 ps and then to 100 K, and relaxed it. r²SCAN at 500 eV (PAW, Γ point, dipole correction) then relaxed it for up to 12 steps, towards 0.12 eV/Å. Atoms tagged 0 stayed where the potentials put them, and those tagged 2 moved as one body. The undoped stacks' and crystalline oxides' values were calculated beforehand in the DFT code, with the same PAW files. A threshold shift is the vacuum step of a blank, which is the same stack with a layer of HfO₂, less this stack's. The blank's layer has as many cations as this one. What HSE06 adds to the blank is taken from a blank with eight. No cell was tested for whether bonds still join the silica to the hafnia.", "check_against_measurements": "At this dose the method failed its check. With La, Al and Y, mean shifts from the blank were 0.165 V off, where predicting no shift gives 0.166, though the three came out in the measured order. From the stack with no layer, which wasn't the check's zero, they were 0.05 V off. The measured values were interpolated or scaled from other doses, and the other elements and quantities are unchecked at this one. No measured shift was compared for Ga. No measured shift was compared for Sn.", "limits": "There is no silicon channel, gate metal or fixed charge, and the layer was put at the interface by hand. The potentials have no explicit long-range electrostatics. PET-MAD's energies favour large dipoles more than r²SCAN's do, so it probably exaggerates differences between layers. The slab's free faces can set its gap. The melt's height is fixed by an assumed volume for each oxide, which the added thickness mostly repeats.", "note": "This is one small glass. Its step scatters from glass to glass by 0.6 to 1.2 V, depending on the layer, so only the mean of many is a prediction. A state's shares are as the DFT code divides it among the atoms, and another division would give other shares.", "zero_of_the_shifts": "The blank only adds HfO₂ to HfO₂, which should shift nothing, yet its vacuum step lies 0.21 ± 0.05 V from that of the stack with no layer, for an unknown cause. So the zero of these shifts is unsure by about that much, and those from the blank were mostly more negative than the measured ones.", "threshold_shift_of_all_cells_V": {"mean": 0.028, "standard_error": 0.079, "cells": 119, "mean_from_the_stack_with_no_layer": 0.277}, "r2SCAN": {"vacuum_step_hafnia_less_silica_eV": -1.224, "slab_gap_eV": 3.53, "highest_filled_state_shares": {"Si": 0.01, "O": 0.95, "Hf": 0.03, "Sn": 0.0, "Ga": 0.0}, "lowest_empty_state_shares": {"Si": 0.03, "O": 0.55, "Hf": 0.11, "Sn": 0.28, "Ga": 0.02}, "threshold_shift_V": 0.293, "largest_force_left_eV_per_angstrom": 0.059, "dopants": {"Ga": {"effective_coordination_number": 4.31, "oxygen_bond_angstrom": 1.908, "share_of_its_oxygens_on_Si": 0.22, "share_of_its_oxygens_on_Hf": 0.67}, "Sn": {"effective_coordination_number": 5.38, "oxygen_bond_angstrom": 2.061, "share_of_its_oxygens_on_Si": 0.6, "share_of_its_oxygens_on_Hf": 0.3}}, "Si_O_Si_bridges": 43, "oxygens_on_one_Si": 10, "O_O_bonds": 0}, "structure_from_the_learned_potentials": {"cell_angstrom": [10.5, 10.5, 27.0], "elements": "Si O Si O O Si Si O Si O O O O Si O Si O O O O Si O Si O O Si Si Si O O O O Si O O Si O O O Si O O O Si O Si O O O O O O O Si Si O O O O O O O Si Si Si O Si O O Si O O O Hf O O O Hf Hf O Hf O O O O O O O O O O Hf O O O Hf O O O Hf O O O O O Hf O O O Hf O Hf O Hf Hf O Hf O O O O O Hf Hf O Hf Hf O O O Hf O Hf Hf O O Hf O O O Hf O Hf Hf O O O O Sn Sn O Ga O O Ga", "tags": "00001100011011111111101000011110101011010100110101001100111000000000110012211121221212212221111111212211222122122122121112221111221221122122211111111111111", "positions_angstrom": [[4.75, 7.036, 8.387], [2.42, 5.132, 5.641], [0.911, 1.338, 5.906], [9.968, 1.146, 5.137], [5.974, 9.275, 11.183], [7.186, 5.564, 9.071], [4.015, 5.354, 6.018], [6.361, 6.863, 8.597], [9.177, 10.267, 5.57], [9.996, 7.652, 9.245], [4.772, 1.043, 12.144], [8.077, 5.046, 7.739], [1.946, 2.187, 16.169], [8.374, 0.772, 13.411], [6.095, 4.587, 9.819], [9.942, 8.819, 13.039], [3.446, 4.777, 9.944], [9.365, 8.259, 11.636], [4.791, 0.583, 9.426], [1.848, 8.859, 9.384], [2.011, 4.73, 9.177], [4.184, 5.686, 7.627], [2.889, 8.321, 10.502], [8.884, 2.545, 7.851], [4.571, 6.675, 5.23], [6.017, 2.934, 5.993], [1.333, 4.062, 6.234], [4.875, 10.418, 10.931], [2.366, 7.551, 11.811], [3.083, 10.434, 14.634], [3.396, 9.726, 11.174], [9.097, 10.41, 7.21], [10.321, 4.222, 11.322], [2.568, 8.235, 5.25], [8.043, 1.052, 11.844], [8.727, 3.839, 6.878], [0.843, 9.595, 12.985], [7.105, 1.535, 9.474], [7.56, 3.459, 5.789], [9.408, 7.03, 10.606], [10.188, 4.301, 6.241], [6.854, 8.914, 16.029], [1.618, 2.688, 5.4], [0.97, 7.788, 8.602], [1.613, 6.286, 8.82], [8.406, 1.764, 10.456], [4.386, 8.223, 7.326], [9.043, 3.272, 10.865], [6.209, 0.022, 7.245], [9.613, 0.943, 9.685], [0.701, 8.116, 7.068], [10.209, 9.089, 5.049], [0.998, 3.97, 10.226], [4.816, 4.869, 10.869], [6.171, 10.5, 5.615], [0.667, 1.459, 7.505], [8.069, 6.222, 10.25], [4.586, 3.631, 11.901], [4.052, 7.518, 9.737], [5.818, 1.536, 5.154], [7.659, 10.104, 5.04], [1.819, 3.884, 7.756], [4.148, 8.184, 5.704], [5.887, 1.155, 8.355], [1.2, 8.951, 5.764], [4.926, 4.071, 5.601], [9.696, 1.158, 8.096], [5.078, 9.391, 5.114], [10.242, 5.856, 11.34], [3.966, 2.429, 12.767], [1.77, 10.483, 5.775], [5.759, 2.565, 7.564], [7.092, 7.305, 13.544], [4.328, 2.408, 21.536], [0.328, 9.412, 19.948], [9.218, 5.569, 15.178], [7.251, 2.677, 16.253], [5.849, 9.411, 17.631], [6.994, 7.658, 20.433], [2.356, 2.247, 12.846], [4.331, 5.907, 21.535], [3.185, 0.659, 21.958], [3.857, 9.028, 17.212], [5.627, 7.656, 21.906], [0.162, 4.118, 12.951], [0.33, 5.91, 19.948], [5.579, 9.41, 19.949], [10.119, 3.131, 15.941], [0.375, 4.158, 21.902], [8.104, 2.408, 20.144], [8.107, 5.908, 20.143], [0.872, 2.599, 14.188], [1.413, 7.685, 18.364], [3.796, 6.138, 16.956], [6.855, 4.18, 18.305], [0.562, 5.857, 14.461], [4.547, 2.312, 14.269], [1.319, 9.43, 16.386], [8.435, 4.158, 21.956], [5.649, 5.762, 17.781], [5.576, 2.409, 19.949], [3.186, 7.659, 21.957], [8.759, 9.709, 13.673], [4.506, 3.727, 17.263], [0.325, 2.407, 19.945], [9.58, 2.407, 21.532], [3.184, 4.159, 21.96], [6.39, 7.582, 18.331], [5.626, 4.157, 21.905], [9.583, 9.407, 21.536], [1.691, 0.708, 18.309], [9.579, 5.907, 21.533], [0.378, 0.659, 21.905], [2.704, 4.306, 16.62], [1.743, 4.158, 20.432], [2.856, 9.409, 20.146], [5.959, 2.339, 17.613], [5.579, 5.908, 19.948], [5.123, 6.204, 11.715], [7.016, 0.919, 14.249], [1.703, 3.934, 18.266], [8.437, 0.66, 21.96], [4.33, 9.408, 21.534], [6.993, 0.658, 20.434], [1.971, 4.372, 14.722], [2.81, 0.354, 16.624], [7.974, 7.422, 15.202], [9.442, 7.721, 17.432], [2.854, 2.409, 20.147], [2.857, 5.907, 20.146], [8.389, 4.246, 16.482], [5.626, 0.66, 21.907], [1.743, 0.658, 20.431], [2.453, 7.648, 16.634], [2.147, 7.356, 14.624], [8.105, 9.409, 20.152], [1.745, 7.658, 20.431], [4.892, 0.753, 16.53], [8.436, 7.655, 21.959], [0.377, 7.66, 21.904], [6.992, 4.158, 20.431], [9.582, 4.466, 18.053], [10.458, 9.429, 17.89], [0.293, 2.396, 17.724], [1.109, 5.947, 16.511], [9.677, 0.709, 17.674], [6.972, 5.889, 16.271], [4.721, 8.884, 13.573], [2.658, 8.87, 13.342], [5.154, 0.38, 14.357], [9.959, 7.612, 14.141], [10.412, 6.178, 18.046], [9.715, 1.6, 13.777], [6.742, 0.586, 18.344], [5.809, 7.796, 12.355]]}, "structure_after_r2SCAN": {"cell_angstrom": [10.5, 10.5, 27.0], "elements": "Si O Si O O Si Si O Si O O O O Si O Si O O O O Si O Si O O Si Si Si O O O O Si O O Si O O O Si O O O Si O Si O O O O O O O Si Si O O O O O O O Si Si Si O Si O O Si O O O Hf O O O Hf Hf O Hf O O O O O O O O O O Hf O O O Hf O O O Hf O O O O O Hf O O O Hf O Hf O Hf Hf O Hf O O O O O Hf Hf O Hf Hf O O O Hf O Hf Hf O O Hf O O O Hf O Hf Hf O O O O Sn Sn O Ga O O Ga", "tags": "00001100011011111111101000011110101011010100110101001100111000000000110012211121221212212221111111212211222122122122121112221111221221122122211111111111111", "positions_angstrom": [[4.75, 7.036, 8.387], [2.42, 5.132, 5.641], [0.911, 1.338, 5.906], [9.968, 1.146, 5.137], [6.009, 9.138, 11.082], [7.174, 5.548, 9.048], [4.015, 5.354, 6.018], [6.361, 6.863, 8.597], [9.177, 10.267, 5.57], [10.021, 7.529, 9.255], [4.891, 0.912, 12.069], [8.077, 5.046, 7.739], [1.99, 1.844, 15.964], [8.408, 0.553, 13.334], [6.08, 4.549, 9.749], [10.014, 8.654, 13.032], [3.42, 4.7, 9.943], [9.414, 8.196, 11.604], [4.792, 0.523, 9.393], [1.841, 8.888, 9.348], [2.004, 4.732, 9.156], [4.184, 5.686, 7.627], [2.866, 8.287, 10.443], [8.884, 2.545, 7.851], [4.571, 6.675, 5.23], [6.017, 2.934, 5.993], [1.333, 4.062, 6.234], [4.92, 10.291, 10.857], [2.293, 7.453, 11.681], [3.104, 10.282, 14.425], [3.432, 9.636, 11.164], [9.097, 10.41, 7.21], [10.282, 4.111, 11.272], [2.568, 8.235, 5.25], [8.049, 0.85, 11.777], [8.727, 3.839, 6.878], [0.901, 9.45, 12.989], [7.095, 1.501, 9.466], [7.56, 3.459, 5.789], [9.411, 6.938, 10.622], [10.188, 4.301, 6.241], [6.958, 8.574, 15.862], [1.618, 2.688, 5.4], [0.97, 7.788, 8.602], [1.671, 6.305, 8.81], [8.393, 1.663, 10.448], [4.386, 8.223, 7.326], [8.994, 3.176, 10.85], [6.209, 0.022, 7.245], [9.62, 0.896, 9.671], [0.701, 8.116, 7.068], [10.209, 9.089, 5.049], [0.918, 3.985, 10.131], [4.817, 4.777, 10.819], [6.171, 10.5, 5.615], [0.667, 1.459, 7.505], [8.061, 6.162, 10.245], [4.663, 3.499, 11.809], [4.052, 7.49, 9.729], [5.818, 1.536, 5.154], [7.659, 10.104, 5.04], [1.819, 3.884, 7.756], [4.148, 8.184, 5.704], [5.887, 1.155, 8.355], [1.2, 8.951, 5.764], [4.926, 4.071, 5.601], [9.696, 1.158, 8.096], [5.078, 9.391, 5.114], [10.165, 5.745, 11.443], [4.034, 2.286, 12.645], [1.77, 10.483, 5.775], [5.759, 2.565, 7.564], [7.205, 7.094, 13.354], [4.385, 2.039, 21.298], [0.384, 9.043, 19.71], [9.284, 5.247, 14.923], [7.352, 2.338, 16.05], [5.916, 9.054, 17.416], [7.051, 7.289, 20.195], [2.44, 2.038, 12.62], [4.387, 5.538, 21.297], [3.242, 0.29, 21.72], [3.928, 8.686, 16.958], [5.684, 7.288, 21.668], [0.237, 3.866, 12.833], [0.387, 5.541, 19.709], [5.635, 9.042, 19.711], [10.208, 2.83, 15.739], [0.432, 3.789, 21.664], [8.161, 2.039, 19.906], [8.163, 5.54, 19.904], [0.974, 2.288, 14.008], [1.472, 7.329, 18.134], [3.869, 5.772, 16.726], [6.934, 3.835, 18.076], [0.622, 5.559, 14.232], [4.563, 2.161, 14.169], [1.407, 9.072, 16.156], [8.491, 3.79, 21.717], [5.718, 5.397, 17.543], [5.632, 2.041, 19.711], [3.243, 7.29, 21.719], [8.827, 9.518, 13.685], [4.592, 3.377, 17.062], [0.382, 2.038, 19.707], [9.636, 2.038, 21.294], [3.24, 3.79, 21.722], [6.44, 7.217, 18.106], [5.682, 3.788, 21.667], [9.639, 9.038, 21.298], [1.747, 0.35, 18.09], [9.636, 5.538, 21.295], [0.435, 0.29, 21.667], [2.796, 3.944, 16.401], [1.8, 3.79, 20.194], [2.913, 9.04, 19.907], [6.055, 1.995, 17.402], [5.635, 5.539, 19.71], [5.09, 6.102, 11.68], [7.028, 0.676, 14.131], [1.773, 3.586, 18.037], [8.493, 0.291, 21.722], [4.387, 9.04, 21.296], [7.05, 0.29, 20.196], [2.047, 4.066, 14.521], [2.863, -0.003, 16.436], [8.065, 7.105, 15.036], [9.501, 7.368, 17.183], [2.91, 2.04, 19.909], [2.914, 5.538, 19.908], [8.462, 3.926, 16.245], [5.683, 0.291, 21.669], [1.799, 0.289, 20.192], [2.54, 7.279, 16.426], [2.265, 7.043, 14.421], [8.162, 9.04, 19.914], [1.801, 7.29, 20.193], [4.94, 0.444, 16.338], [8.492, 7.287, 21.721], [0.434, 7.291, 21.666], [7.049, 3.79, 20.193], [9.629, 4.135, 17.826], [10.528, 9.074, 17.647], [0.358, 2.049, 17.492], [1.167, 5.615, 16.28], [9.762, 0.35, 17.404], [7.038, 5.549, 16.039], [4.777, 8.693, 13.484], [2.702, 8.652, 13.262], [5.164, 0.208, 14.193], [10.057, 7.383, 14.055], [10.483, 5.824, 17.808], [9.758, 1.386, 13.618], [6.818, 0.227, 18.112], [5.878, 7.66, 12.261]]}, "run_times": ["melt and quench of 2 cells with the learned potential PET-MAD, 64 runs (155 atoms): 1,915 to 4,981 s each on 4 vCPUs (AMD EPYC, Intel Xeon).", "r²SCAN relaxation, 128 runs (155 atoms): 108 to 999 s each on 16 vCPUs (AMD EPYC, Intel Xeon).", "HSE06 single point, 4 runs (155 atoms): 549 to 798 s each on 16 vCPUs (AMD EPYC, Intel Xeon)."]}